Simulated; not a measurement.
{"formula": "Y", "space_group": "R-3m", "property": "Bader charges", "method": {"name": "r²SCAN, with Bader's analysis of the density", "program": "our DFT code", "known_error": "In our tests on over 100 crystals, our DFT code's and VASP's mean charges of an element differed by 0.01 e in the median, and by about 0.3 e at most, in perchlorates, where our DFT code's match a calculation with all the electrons."}, "notes": ["A Bader charge is not an oxidation state: in a salt it's usually smaller, and in an alloy it also counts how the atoms share the space.", "Our own script averages the atoms' charges, and gives any maximum of the density on a bond between two like atoms of a non-metal or metalloid to those atoms.", "The remaining notes are on the crystal's structure and ground state.", "r²SCAN can give a metal moments that are too large, or that the real one lacks, and can choose the wrong order."], "caution": "Some of these results are doubtful; see the notes after them.", "structure": {"cell": {"a": 3.622, "c": 35.426}, "sites": [["Y", "6c", 0, 0, 0.1252], ["Y", "6c", 0, 0, 0.2912]], "relaxed_in": "r²SCAN", "starting_structure": "a calculated one from the Alexandria database"}, "values": {"mean_charges_e": null}, "ground_state": {"method": "r²SCAN", "program": "our DFT code", "energy_above_hull_meV_per_atom": 17, "magnetic_order": "antiferromagnetic"}, "notes_on_the_results": {"notes": ["A run for this analysis departs from the ground state's: a moment differs by 0.57 μB. So one of the two isn't converged, or they are in different states. For that reason its figures, which follow, don't count as the crystal's values.", "The density has maxima away from the nuclei, whose 0.13 electrons per formula unit belong to no atom.", "Some are so faint that a small change of the density could remove them. Y has +0.13 e with them and about +0.00 without, so its charge is not settled.", "The atoms' regions have mean volumes, in Å³, of: Y 32.2. They leave out 4% of the cell, where the density is under 0.001 electrons per bohr³ or belongs to no atom.", "The remaining notes are on the crystal's structure and ground state.", "Another structure of this formula, a measured one (COD 9010984) in space group P6_3/mmc, lies 17 meV per atom below the crystal."]}, "run_times": {"this_property": ["Our DFT code, r²SCAN single point with Bader charges (8 atoms, 841 k-points, spin-polarised): 4.3 min on 16 vCPUs (AMD EPYC)."]}}